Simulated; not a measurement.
{"formula": "Ag3PO4", "space_group": "Pmn2_1", "property": "spin–orbit splittings at the band edges", "method": {"name": "r²SCAN with spin–orbit coupling", "program": "dft", "known_error": "In our tests on 11 semiconductors with no atom heavier than tellurium, r²SCAN's split-off energies were typically 5% under the measured ones (in Carrier and Wei, arXiv:cond-mat/0403409), while its gaps are usually too narrow, and its spin splittings have had only one test against measurement (Sakano et al., arXiv:1205.3005)."}, "notes": ["The bands, and so the gap, were made self-consistent with spin–orbit coupling, with no atom moved.", "Coordinates of k are in the reciprocal axes of the conventional cell.", "The remaining notes are on the crystal's structure and ground state.", "r²SCAN puts Cu's and Ag's filled d levels too high, so such a compound's gap is typically 0.8 to 1.5 eV too narrow, and can close."], "caution": "The crystal's structure or ground state is in some doubt; see the notes after the results.", "structure": {"cell": {"a": 6.737, "b": 6.17, "c": 5.415}, "sites": [["Ag", "2a", 0, 0.1896, 0], ["Ag", "4b", 0.2128, 0.2924, 0.4663], ["P", "2a", 0, 0.7933, 0.4612], ["O", "2a", 0, 0.0129, 0.5976], ["O", "2a", 0, 0.8275, 0.179], ["O", "4b", 0.1872, 0.6629, 0.5385]], "relaxed_in": "r²SCAN", "starting_structure": "a calculated one from the Open Quantum Materials Database"}, "values": {"r²SCAN_gap_without_the_coupling_eV": 0.69, "r²SCAN_gap_with_the_coupling_eV": 0.66, "valence_top_at": "near k = (0, 0, 0.21)", "conduction_bottom_at": "Γ", "valence_spin_splitting_meV": 0, "conduction_spin_splitting_meV": 0, "conduction_spin_splitting_coefficient_α_eV_Å": "under 0.05"}, "ground_state": {"method": "r²SCAN", "program": "dft", "energy_above_hull_meV_per_atom": 24, "magnetic_order": "none"}, "notes_on_the_results": {"notes": ["Without the coupling, neither edge is a threefold level that lies clear of the other bands, so no split-off energy is given.", "Spins at the valence edge: the band's two branches lie within 1 meV of each other. The edge is a valley away from the k-points at which time reversal makes them meet, so it has no linear coefficient.", "Spins at the conduction edge: the band's two branches lie within 1 meV of each other. Near Γ they have no splitting that is linear in k, or one with a coefficient under 0.05 eV Å. The fit gives about 0.016, which is too small to be resolved here.", "The remaining notes are on the crystal's structure and ground state.", "The crystal lies 24 meV per atom above another structure of this formula, one built by analogy with a form of Ag₃VO₄, in space group C2/c.", "Another structure of this formula, a measured one (COD 1007043) in space group P-43n, lies 12 meV per atom below the crystal."]}, "run_times": {"this_property": ["r²SCAN+SOC single point with band energies (16 atoms, 72 k-points, with a search for the band edges over many further k-points): 69 s on 16 vCPUs (AMD EPYC)."]}}